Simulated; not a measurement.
{"formula": "Na3GaS3", "space_group": "P2_1/c", "property": "relaxed structure and formation energy", "method": {"name": "r²SCAN", "program": "dft", "known_error": "On compounds other than oxides and halides in our tests, it missed measured formation enthalpies by 0.06 eV per atom and volumes by 1.6% on average. Its competing phases and elements may have used any of our builds. Put on one zero, their energies agreed within 0.13 meV per atom in nine of ten, but about one magnetic run in fifty ended in another state."}, "notes": ["A learned potential took the relaxation's first steps, and DFT finished it. No distortion of lower symmetry was looked for, except any that an order of spins or orbitals brings, so the crystal may be unstable against one.", "The hull is built from a list of measured and predicted phases of these elements, in the same method. Most of those were relaxed by a learned potential and then loosely by DFT, which in a few left the potential's cell as it was.", "A label such as Na1 counts that element's sites, in the structure's order.", "The formation energy is relative to bcc Na, α-Ga and orthorhombic S₈.", "The relaxed crystal is itself among the listed phases, one from the Materials Project.", "The gap in r²SCAN is typically 20 to 30% too narrow, by our tests."], "values": {"formation_energy_eV_per_atom": -1.231, "energy_above_hull_meV_per_atom": 0, "cohesive_energy_eV_per_atom": 3.36, "band_gap_eV": 3.5, "gap_is_direct": false, "least_direct_gap_eV": 3.59, "density_g_per_cm3": 2.49, "volume_Å3_per_atom": 22.39, "magnetic_order": "none", "dimensions_of_bonding": 3, "is_polar": false, "nearest_neighbours_Å": {"Ga–S": 2.24, "Na–S": 2.76}, "neighbours": {"Na1": "6 S at 2.77 to 3.54 Å and 2 Ga at 3.06 and 3.32 Å [NaS₆ octahedron, uneven bonds, angles 68 to 103°]", "Na2": "6 S at 2.76 to 3.29 Å and 2 Ga at 3.18 and 3.21 Å [NaS₆ octahedron, uneven bonds, angles 63 to 111°]", "Na3": "6 S (4 at 2.87 to 2.91 and 2 at 3.36 to 3.42 Å) [NaS₆ octahedron, uneven bonds, angles 73 to 100°]", "Ga": "4 S (2 at 2.24, 1 at 2.30 and 1 at 2.34 Å) [GaS₄ tetrahedron, angles 95 to 113°]", "S1 and S2": "1 Ga at 2.24 Å and 6 Na at 2.76 to 3.19 Å", "S3": "2 Ga at 2.30 and 2.34 Å (85° apart) and 6 Na (1 at 2.77 and 5 at 3.25 to 3.54 Å)"}, "shortest_distances_of_other_pairs_Å": {"Ga–Ga": 3.13, "Na–Na": 3.47}, "lowest_mixture_of_other_formulas": [{"formula": "Na4Ga2S5", "space_group": "P2_1/c", "share_of_atoms": 0.524, "formation_energy_eV_per_atom": -1.207, "structure_is_from": "the Materials Project"}, {"formula": "Na5GaS4", "space_group": "Pbca", "share_of_atoms": 0.476, "formation_energy_eV_per_atom": -1.253, "structure_is_by_analogy": true}], "energy_above_that_mixture_meV_per_atom": -2}, "structure": {"cell": {"a": 7.17, "b": 6.903, "c": 14.47, "beta": 118.94}, "sites": [["Na", "4e", 0.0672, 0.0365, 0.29], ["Na", "4e", 0.2722, 0.5044, 0.6104], ["Na", "4e", 0.3076, 0.0043, 0.6012], ["Ga", "4e", 0.332, 0.6416, 0.4168], ["S", "4e", 0.0491, 0.7447, 0.9258], ["S", "4e", 0.3431, 0.7417, 0.2725], ["S", "4e", 0.3538, 0.1969, 0.9302]], "relaxed_in": "r²SCAN", "before_relaxation": {"source": "a calculated one from the Materials Project", "space_group": "P2_1/c", "cell": {"a": 7.152, "b": 6.894, "c": 14.45, "beta": 119.02}, "sites": [["Na", "4e", 0.0648, 0.035, 0.2897], ["Na", "4e", 0.2729, 0.5014, 0.6107], ["Na", "4e", 0.3086, 0.0005, 0.6028], ["Ga", "4e", 0.3322, 0.6435, 0.4175], ["S", "4e", 0.0492, 0.7434, 0.927], ["S", "4e", 0.3432, 0.7447, 0.2729], ["S", "4e", 0.3522, 0.1961, 0.9289]]}}, "notes_on_the_results": {"notes": ["Through its 6 S, Na1 shares faces with 2 Na and 1 Ga, edges with 6 Na and 1 Ga, and corners with 12 Na (Na–S–Na 107 to 156°) and 3 Ga. Through its 6 S, Na2 shares faces with 2 Na and 2 Ga, edges with 6 Na, and corners with 12 Na (Na–S–Na 107 to 149°) and 2 Ga. Through its 6 S, Na3 shares faces with 2 Na, edges with 6 Na and 2 Ga, and corners with 12 Na (Na–S–Na 110 to 156°) and 4 Ga. Through its 4 S, Ga shares faces with 3 Na, edges with 3 Na and 1 Ga, and corners with 9 Na.", "No moments survive from a start with parallel spins.", "The band gap is indirect, from a point near k = (0.38, 0.03, −0.3) to Γ. The least direct gap lies at Γ. Here k is in the reciprocal axes of the conventional cell."]}, "run_times": {"relaxation_and_ground_state": ["r²SCAN single point, 2 runs (28 atoms): 13 s (18 k-points, spin-polarised) and 30 s (64 k-points) on 16 vCPUs.", "r²SCAN relaxation (28 atoms, 18 k-points, 4 steps): 18 s on 16 vCPUs (AMD EPYC).", "r²SCAN single point with band energies, 2 runs (28 atoms, 18 k-points): 16 s (bands at 31 k-points) and 20 s (bands at 66 k-points) on 16 vCPUs (AMD EPYC).", "Together these used 26 vCPU-minutes."]}}